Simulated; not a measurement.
{"formula": "BaLa2In3", "space_group": "P4/mmm", "property": "electric field gradients and quadrupole couplings", "method": {"name": "r²SCAN", "program": "dft", "known_error": "In our tests on 74 crystals, 83 quadrupole couplings of various elements lay typically 10% from the measured ones, and within 25% four times in five, though small ones can be far off."}, "notes": ["The gradients are for atoms at rest. Vzz is the tensor's principal value of largest size. A coupling is the size of eQVzz/h, for the isotope's tabulated quadrupole moment Q (Stone, IAEA, INDC(NDS)-0833, 2021). A site's number counts its element's sites in the structure's order.", "Spin–orbit coupling is left out, which can move the gradients at and beside In. In our tests it moved some heavy elements' by next to nothing, and Bi's in Bi₂Se₃ by over half."], "caution": "Some of these results are doubtful; see the notes after them.", "structure": {"cell": {"a": 4.057, "c": 12.182}, "sites": [["Ba", "1a", 0, 0, 0], ["La", "2g", 0, 0, 0.3403], ["In", "1d", 0.5, 0.5, 0.5], ["In", "2h", 0.5, 0.5, 0.1928]], "relaxed_in": "r²SCAN", "starting_structure": "a calculated one from the Alexandria database"}, "values": {"sites": {"Ba": {"Vzz_1e21_V_per_m2": -5.29, "asymmetry": 0.0, "isotope": "137Ba", "quadrupole_coupling_size_MHz": 30.2, "highest_NQR_line_MHz": 15.1}, "La": {"Vzz_1e21_V_per_m2": 4.63, "asymmetry": 0.0, "isotope": "139La", "quadrupole_coupling_size_MHz": 23.0, "highest_NQR_line_MHz": 4.94}, "In1": {"Vzz_1e21_V_per_m2": 4.06, "asymmetry": 0.0, "Vzz_axis": "along c (towards a neighbouring In)", "isotope": "115In", "quadrupole_coupling_size_MHz": 75.8, "highest_NQR_line_MHz": 12.6}, "In2": {"Vzz_1e21_V_per_m2": -0.29, "asymmetry": 0.0, "Vzz_axis": "along c (towards a neighbouring In)", "isotope": "115In", "quadrupole_coupling_size_MHz": 5.45, "highest_NQR_line_MHz": 0.909}}}, "ground_state": {"method": "r²SCAN", "program": "dft", "energy_above_hull_meV_per_atom": 38, "magnetic_order": "none"}, "notes_on_the_results": {"notes": ["At In2, a coarser mesh of k-points changes the gradient by 15%.", "By Löwdin's projections, In1's p orbital along the axis of Vzz holds 0.66 electrons, and the two across it 0.74 each on average; In2's p orbital along the axis of Vzz holds 0.71 electrons, and the two across it 0.71 each on average. These counts move charge from anions to cations, so they compare only between sites with like neighbours, and to about 0.03 electron. In our tests an imbalance of under 0.2 electron followed the gradient poorly.", "At Ba and La, a coarser mesh of k-points may change the gradient by up to a quarter, or by 0.04 × 10²¹ V/m² where it is small."]}, "run_times": {"this_property": ["r²SCAN single point with electric field gradients (6 atoms, 1,960 k-points): 11 s on 16 vCPUs (AMD EPYC).", "r²SCAN single point with electric field gradients (6 atoms, 968 k-points): 23 s on 4 vCPUs (AMD EPYC).", "r²SCAN single point (6 atoms, 432 k-points): 16 s on 4 vCPUs (AMD EPYC).", "Together these used 5.5 vCPU-minutes."]}}